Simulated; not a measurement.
{"formula": "K2InSb", "space_group": "Pbcm", "property": "Mössbauer parameters", "of": {"nucleus": "121Sb"}, "method": {"name": "r²SCAN+rVV10", "program": "dft", "known_error": "In our tests its isomer shifts missed 16 measured ones by 0.5 mm/s on average, and its quadrupole couplings missed 83 measured ones of various elements, three of them Sb's, by 10% in the median."}, "notes": ["The parameters are for atoms at rest. Velocities are for the γ ray of 37.13 keV. The coupling is eQVzz, for the ground level's tabulated quadrupole moment Q of −543 mb (Stone, IAEA, INDC(NDS)-0833, 2021).", "The isomer shift is against InSb, from the density at the nucleus by a straight line that is fitted to the measured shifts of 16 sites. In our tests that line put InSb itself at +0.47 mm/s, and not at zero. How well it ranks similar crystals hasn't been tested.", "Spin–orbit coupling is left out, which can move the gradients at and beside In and Sb. In our tests it moved some heavy elements' by next to nothing, and Bi's in Bi₂Se₃ by over half."], "caution": "The crystal's structure or ground state is in some doubt; see the notes after the results.", "values": {"sites": {"Sb": {"isomer_shift_mm_per_s": 0.38, "quadrupole_coupling_mm_per_s": 8.55, "Vzz_1e21_V_per_m2": -19.5, "asymmetry": 0.34, "Vzz_axis": "at 90° to its shortest bond (to In)"}}}, "structure": {"cell": {"a": 6.93, "b": 13.585, "c": 5.913}, "sites": [["K", "4d", 0.081, 0.1613, 0.25], ["K", "4d", 0.3271, 0.477, 0.25], ["In", "4c", 0.5794, 0.25, 0], ["Sb", "4d", 0.1799, 0.8946, 0.25]], "relaxed_in": "r²SCAN+rVV10", "starting_structure": "a calculated one, made by putting other elements into a structure from the Materials Project or the Crystallography Open Database and relaxing it with the learned potential PET-OMat"}, "ground_state": {"method": "r²SCAN+rVV10", "program": "dft", "energy_above_hull_meV_per_atom": 6, "magnetic_order": "none"}, "notes_on_the_results": {"notes": ["By Löwdin's projections, Sb's valence shell holds 1.67 s and 4.21 p electrons, of which the p orbital along the axis of Vzz holds 1.63 electrons, and the two across it 1.29 each on average. These counts move charge from anions to cations, so they compare only between sites with like neighbours, and to about 0.03 electron. In our tests such counts followed large changes of a gradient, but not always those of about 10%. In a few test crystals an s electron was worth about −19 mm/s of shift, and a p electron +1.", "The remaining notes are on the crystal's structure and ground state.", "The ground state's bands, in r²SCAN+rVV10, touch or overlap only slightly, and that functional can close a real gap.", "Spin–orbit coupling takes the ground state's density of states at the Fermi level from 0.06 to 0.08 per eV per atom."]}, "run_times": {"this_property": ["r²SCAN+rVV10 single point with electric field gradients, 2 runs (16 atoms): 21 s (336 k-points) and 22 s (168 k-points) on 16 vCPUs.", "r²SCAN+rVV10 single point (16 atoms, 168 k-points): 19 s on 16 vCPUs (AMD EPYC).", "Together these used 17 vCPU-minutes."]}}